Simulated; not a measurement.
{"formula": "CaSnO2S", "space_group": "P4mm", "property": "surface energy and band edges", "of": {"face": "(2 0 1)", "terminations": ["half a plane of O, with Sn at 0.23 Å beneath it as cut", "half a plane of O, with Ca at 0.45 Å beneath it as cut"]}, "method": {"name": "r²SCAN on a slab", "program": "dft"}, "notes": ["The cut leaves half of one plane on each side, and a face that ends in a whole plane can have very different values.", "The cut breaks 8.5 Ca–S (3.00 Å), 4.3 Ca–O (2.38 Å) and 4.3 Sn–O (2.06 Å) bonds per nm², for the two new faces together.", "The slab's two sides differ, so its energy and stress are their means, and any pair of numbers is in the order of the terminations.", "The slab is bare and stoichiometric. A learned potential (PET-OMat) chose its cut.", "The values leave out spin–orbit coupling.", "The remaining notes are on the crystal's structure and ground state.", "The gap in r²SCAN is typically 20 to 30% too narrow, by our tests."], "caution": "Some of these results are doubtful; see the notes after them.", "structure": {"cell": {"a": 3.842, "c": 5.791}, "sites": [["Ca", "1a", 0, 0, 0], ["Sn", "1b", 0.5, 0.5, 0.3708], ["O", "2c", 0.5, 0, 0.2438], ["S", "1b", 0.5, 0.5, 0.7784]], "relaxed_in": "r²SCAN", "starting_structure": "a calculated one from the Open Quantum Materials Database", "slab": {"atoms": 45, "thickness_A": 16.4, "surface_cell": {"a": 3.84, "b": 12.2, "gamma": 90.0}}}, "values": {"mean_surface_energy_J_per_m2": null, "ionisation_energy_eV": null, "electron_affinity_eV": null}, "ground_state": {"method": "r²SCAN", "program": "dft", "energy_above_hull_meV_per_atom": 22, "magnetic_order": "none"}, "notes_on_the_results": {"notes": ["Those differ slightly, which adds to the error of any difference between the runs, and can by itself fail a check.", "As cut, the slab seems to have an electric field inside, from a polar cut or from charge that passes between its sides, and it wasn't relaxed. Another termination of this face needn't have one. Such a field tilts a slab's levels, and makes its energy depend on its thickness. So its figures are unreliable, and none is given as a value."], "on_the_method": {"known_error": "None applies, since it gives no value."}}, "run_times": {"this_property": ["The learned potential PET-OMat, first guess at the structure, which DFT may not use (5 atoms): 11 s on 4 vCPUs (AMD EPYC).", "The learned potential PET-OMat, screening and relaxations of candidate slabs, 5 runs (at most 128 atoms): from 44 s (1 face) to 3.9 min (12 faces) on 16 vCPUs, summing to 7.8 min.", "r²SCAN single point, 17 runs: from 9 s (10 atoms, 1,200 k-points) to 2.0 min (45 atoms, 75 k-points, cell with vacuum) on 16 vCPUs, summing to 13 min.", "r²SCAN single point, 13 runs: from 8 s (10 atoms, 80 k-points) to 2.1 min (40 atoms, 16 k-points, cell with vacuum) on 4 vCPUs (Intel Xeon), summing to 8.3 min.", "r²SCAN relaxation in a fixed cell, 6 runs (cell with vacuum): from 14 s (20 atoms, 15 k-points, 6 steps) to 67 s (60 atoms, 12 k-points, 7 steps) on 16 vCPUs, summing to 3.4 min.", "r²SCAN single point with band energies, 3 runs (cell with vacuum): from 35 s (30 atoms, 40 k-points, bands at 33 k-points) to 3.4 min (80 atoms, 8 k-points, bands at 18 k-points) on 16 vCPUs, summing to 4.9 min.", "r²SCAN single point with band energies, 2 runs (5 atoms, bands at 1 k-point): 10 s (108 k-points) and 12 s (245 k-points) on 4 vCPUs (Intel Xeon).", "HSE06 single point with band energies (5 atoms, 245 k-points, bands at 3 k-points): 10 s on 16 vCPUs (AMD EPYC).", "HSE06 single point, 3 runs (cell with vacuum): from 54 s (20 atoms, 15 k-points) to 5.2 min (60 atoms, 6 k-points) on 16 vCPUs (Intel Xeon), summing to 8.7 min.", "r²SCAN single point (40 atoms, 16 k-points, cell with vacuum): 3.2 min on 4 vCPUs (Intel Xeon).", "r²SCAN single point (40 atoms, 100 k-points, cell with vacuum): 54 s on 16 vCPUs (AMD EPYC).", "Together these used 11 vCPU-hours.", "These runs were for 8 cuts of its faces together."]}}